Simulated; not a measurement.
{"formula": "Rb3AlSb2", "space_group": "Ibam", "property": "effective masses", "method": {"name": "r²SCAN+rVV10 without spin–orbit coupling or phonons, as the bare bands' conductivity masses, averaged over each edge's carriers at 300 K", "program": "The DFT code and BoltzTraP2 26.3.1", "known_error": "In our tests against HSE06 with spin–orbit coupling, r²SCAN's mean masses were 8% off for the electrons of 12 semiconductors and 13% off for the holes of nine, which were mostly too light."}, "notes": ["A carrier's mass is the harmonic mean over directions.", "The distance to the next band is the least at one k-point, among the states within 0.1 eV of the edge.", "The remaining notes are on the crystal's structure and ground state.", "Without spin–orbit coupling, a narrow gap in r²SCAN+rVV10 of a compound of Sb, Te, Hg or Tl can be too wide as well as too narrow."], "values": {"electron_mass_mₑ": 0.19, "electron_masses_by_direction_mₑ": {"along a": 0.15, "along c": 0.21, "along b": 0.22}, "electron_density_of_states_mass_mₑ": 0.18, "effective_density_of_conduction_states_at_300_K_per_cm3": 2e+18, "conduction_bottom_at": "Γ", "distance_to_the_next_conduction_band_eV": 0.73, "hole_mass_mₑ": 1.0, "hole_masses_by_direction_mₑ": {"along c": 0.58, "along a": 0.8, "along b": 26}, "hole_density_of_states_mass_mₑ": 1.9, "effective_density_of_valence_states_at_300_K_per_cm3": 6.6e+19, "valence_top_at": "Γ", "distance_to_the_next_valence_band_eV": 0.17}, "structure": {"cell": {"a": 8.681, "b": 15.373, "c": 7.246}, "sites": [["Rb", "4a", 0, 0, 0.25], ["Rb", "8j", 0.2058, 0.3248, 0], ["Al", "4b", 0.5, 0, 0.25], ["Sb", "8j", 0.1771, 0.5909, 0]], "relaxed_in": "r²SCAN+rVV10", "starting_structure": "a calculated one, made by putting other elements into a structure from the Materials Project or the Crystallography Open Database and relaxing it with the learned potential PET-OMat"}, "ground_state": {"method": "r²SCAN+rVV10", "program": "dft", "energy_above_hull_meV_per_atom": 3, "magnetic_order": "none"}, "run_times": {"this_property": ["r²SCAN+rVV10 single point with band energies, 6 runs (12 atoms, 48 k-points): from 9 s (bands at 26 k-points) to 28 s (bands at 320 k-points) on 16 vCPUs, summing to 1.9 min.", "r²SCAN+rVV10 single point with band energies (12 atoms, 48 k-points, bands at 1 k-point): 10 s on 4 vCPUs (Intel Xeon).", "BoltzTraP2, band interpolation and Boltzmann transport (12 atoms, 5 bands, 542 irreducible k-points): 9 s on 4 vCPUs (Intel Xeon).", "Together these used 31 vCPU-minutes."]}}